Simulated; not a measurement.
{"series": "Selective deposition: SiH₂Cl₂ [dichlorosilane] on each surface", "what_changes": "the surface", "about": "These values are gathered from the members' own records, and the series may have further members that aren't given here. A pair of members is compared in the methods that have both. The methods disagree on it if two put it in opposite orders, each by more than any stated margin, and it's otherwise too close to tell if one is within that margin. Signs are counted likewise. A percentage is null where the mean size is within the margin. Agreement between methods doesn't show that they're right.", "quantities": [{"quantity": "the whole molecule's adsorption energy, in eV", "methods_and_checks": ["Plane-wave PAW DFT on slabs in the DFT code. Learned potentials proposed the structures, r²SCAN+rVV10 converged them, and any other method is a single point on those. Energies have no zero-point terms. The fastest of the searched reactions is taken for each member, by transition-state theory at 250 °C and 10 Pa, so its sort can change along the series. No rate can exceed the gas's collisions with a site. A star marks what is bound to the surface, and an amorphous face is one small patch, whose sites may not be typical. A product can fall back until its by-product leaves, or until a further step uses it up, which is assumed to take a second. An H atom that splits off an arriving molecule on a metal is assumed not to return. This method's transition states missed our check against measurements: r²SCAN+rVV10 put 18 of 19, mostly of small molecules on silicon and metals, lower against the gas than experiments do, and was off by 0.38 eV on average (76% of their mean size, or 3.7 decades in a rate at 250 °C), and rev-vdW-DF2 by 0.30 eV (59%). A second check judged r²SCAN+rVV10's mean errors by pass marks that we fixed beforehand. Its measurements are mostly of small molecules, and its desorptions mostly of weakly bound ones, near 200 K. The 55 free-energy barriers to desorption from metals were 22% off, mostly too high, which passes, but is no better than guessing one value for all (rev-vdW-DF2 was 30% off, mostly too low, and misses). Without Au and Ag r²SCAN+rVV10's error is 32%, which would miss. The 31 on bare oxides and graphite were 18% off, which passes (rev-vdW-DF2 was 29% off, and misses). The 20 prefactors of desorption were 1.5 decades off, mostly too high, which only just passes, but is no better than guessing one value for all. The 16 free-energy barriers to a first reaction on metals were 26% off, mostly too low, which misses (rev-vdW-DF2 was 26% off, mostly too low, and misses). The 14 free-energy barriers to a layer's decomposition on metals were 51% off, mostly too high, which misses, and is no better than guessing one value for all (rev-vdW-DF2 was 50% off, and misses). The worst was four times too high, in a perfect layer that left its fragments no free site, and 3 more layers gave no value. The 10 chances that a precursor reacts at a collision were 4.2 decades off, too high in 8, which misses, and is no better than guessing one value for all (rev-vdW-DF2 was 4.0 decades off, too high in 8, and misses). About half of those references are our estimates from the dose that saturates a face, whereas the calculation is for its best site. The 12 chances that H₂ or CH₄ reacts at a collision with a metal were 1.6 decades off, too high in 12, which passes (rev-vdW-DF2 was 1.0 decades off, too high in 10, and passes). The 43 full layers' densities were 27% off, which misses. On metals the outcome was right for 42 of 43 molecules that react on heating, and 18 of 27 that leave whole, which misses. Another 5 of its slowest cases hadn't ended. No rate was checked for a precursor of Mo, Ru or Hf, on a native oxide, or for any precursor on a layer. These are calculated steps on ideal slabs, and no forecast of whether or where a film grows, even where the methods agree. A rule that we built on such steps called 22 of 50 published cases of selective deposition rightly (44%), where always saying “no selectivity” gets 25."], "members": [{"member": "Ge(100)-(2×1), with one H on each dimer atom", "note": "Our H-terminated Ge(100) is taken to keep all its H, but a dimer's loss of H₂ costs only 1.3 eV on average in r²SCAN+rVV10. So a hot face has some bare dimers, whose reactions are left out, and can outweigh those that are given.", "r²SCAN+rVV10": -0.3, "rev-vdW-DF2": -0.25, "optB88-vdW": -0.37, "HSE06-D3(BJ)": -0.44, "ωB97M-V": -0.41}, {"member": "Si₀.₅Ge₀.₅(100)-(2×1), with one Cl on each dimer atom", "r²SCAN+rVV10": -0.25, "rev-vdW-DF2": -0.23, "optB88-vdW": -0.33, "HSE06-D3(BJ)": -0.31, "ωB97M-V": -0.28}, {"member": "Si₀.₅Ge₀.₅(100)-(2×1), with one H on each dimer atom", "note": "Our H-terminated SiGe(100) is taken to keep all its H, but a dimer's loss of H₂ costs only 1.7 eV on average in r²SCAN+rVV10. So a hot face has some bare dimers, whose reactions are left out, and can outweigh those that are given.", "r²SCAN+rVV10": -0.3, "rev-vdW-DF2": -0.29, "optB88-vdW": -0.39, "HSE06-D3(BJ)": -0.45, "ωB97M-V": -0.38}, {"member": "amorphous Al₂O₃ with 7.2 OH per nm²", "note": "One of the face's protons moved to, or well towards, another atom under the bound molecule. The binding includes that, and no barrier to it was searched for.", "r²SCAN+rVV10": -1.11, "rev-vdW-DF2": -0.94, "optB88-vdW": -1.08, "HSE06-D3(BJ)": -1.24, "ωB97M-V": -1.15}, {"member": "bare Si₀.₅Ge₀.₅(100), with buckled dimers (p(2×2))", "note": "The search for poses also met a reacted state (SiH₂Cl₂ → SiH₂Cl* + Cl*) at about -2.0 eV in r²SCAN+rVV10, below the bound molecule and every product on the surface that is given. No path to it is given, so the molecule may be held more firmly than these values and rates suggest. Scissions were searched for within a row of dimers. One across the trough between two rows is given only if a pose fell that way, and its top might be lower, as one molecule's was by 0.25 eV.", "r²SCAN+rVV10": -0.46, "rev-vdW-DF2": -0.42, "optB88-vdW": -0.52, "HSE06-D3(BJ)": -0.63}]}, {"quantity": "the energy of the fastest reaction's top, from the reactants, in eV", "methods_and_checks": ["Plane-wave PAW DFT on slabs in the DFT code. Learned potentials proposed the structures, r²SCAN+rVV10 converged them, and any other method is a single point on those. Energies have no zero-point terms. The fastest of the searched reactions is taken for each member, by transition-state theory at 250 °C and 10 Pa, so its sort can change along the series. No rate can exceed the gas's collisions with a site. A star marks what is bound to the surface, and an amorphous face is one small patch, whose sites may not be typical. A product can fall back until its by-product leaves, or until a further step uses it up, which is assumed to take a second. An H atom that splits off an arriving molecule on a metal is assumed not to return. This method's transition states missed our check against measurements: r²SCAN+rVV10 put 18 of 19, mostly of small molecules on silicon and metals, lower against the gas than experiments do, and was off by 0.38 eV on average (76% of their mean size, or 3.7 decades in a rate at 250 °C), and rev-vdW-DF2 by 0.30 eV (59%). A second check judged r²SCAN+rVV10's mean errors by pass marks that we fixed beforehand. Its measurements are mostly of small molecules, and its desorptions mostly of weakly bound ones, near 200 K. The 55 free-energy barriers to desorption from metals were 22% off, mostly too high, which passes, but is no better than guessing one value for all (rev-vdW-DF2 was 30% off, mostly too low, and misses). Without Au and Ag r²SCAN+rVV10's error is 32%, which would miss. The 31 on bare oxides and graphite were 18% off, which passes (rev-vdW-DF2 was 29% off, and misses). The 20 prefactors of desorption were 1.5 decades off, mostly too high, which only just passes, but is no better than guessing one value for all. The 16 free-energy barriers to a first reaction on metals were 26% off, mostly too low, which misses (rev-vdW-DF2 was 26% off, mostly too low, and misses). The 14 free-energy barriers to a layer's decomposition on metals were 51% off, mostly too high, which misses, and is no better than guessing one value for all (rev-vdW-DF2 was 50% off, and misses). The worst was four times too high, in a perfect layer that left its fragments no free site, and 3 more layers gave no value. The 10 chances that a precursor reacts at a collision were 4.2 decades off, too high in 8, which misses, and is no better than guessing one value for all (rev-vdW-DF2 was 4.0 decades off, too high in 8, and misses). About half of those references are our estimates from the dose that saturates a face, whereas the calculation is for its best site. The 12 chances that H₂ or CH₄ reacts at a collision with a metal were 1.6 decades off, too high in 12, which passes (rev-vdW-DF2 was 1.0 decades off, too high in 10, and passes). The 43 full layers' densities were 27% off, which misses. On metals the outcome was right for 42 of 43 molecules that react on heating, and 18 of 27 that leave whole, which misses. Another 5 of its slowest cases hadn't ended. No rate was checked for a precursor of Mo, Ru or Hf, on a native oxide, or for any precursor on a layer. These are calculated steps on ideal slabs, and no forecast of whether or where a film grows, even where the methods agree. A rule that we built on such steps called 22 of 50 published cases of selective deposition rightly (44%), where always saying “no selectivity” gets 25."], "members": [{"member": "Ge(100)-(2×1), with one H on each dimer atom", "note": "Ge–H* + SiH₂Cl₂ → Ge–Cl* + SiH₃Cl. Our H-terminated Ge(100) is taken to keep all its H, but a dimer's loss of H₂ costs only 1.3 eV on average in r²SCAN+rVV10. So a hot face has some bare dimers, whose reactions are left out, and can outweigh those that are given.", "r²SCAN+rVV10": 1.05, "rev-vdW-DF2": 0.9, "optB88-vdW": 0.78, "HSE06-D3(BJ)": 0.9, "ωB97M-V": 1.15}, {"member": "Si₀.₅Ge₀.₅(100)-(2×1), with one Cl on each dimer atom", "note": "Cl* + SiH₂Cl₂ → H* + SiHCl₃.", "r²SCAN+rVV10": 1.13, "rev-vdW-DF2": 1.04, "optB88-vdW": 0.95, "HSE06-D3(BJ)": 1.02, "ωB97M-V": 1.12}, {"member": "Si₀.₅Ge₀.₅(100)-(2×1), with one H on each dimer atom", "note": "Ge–H* + SiH₂Cl₂ → Ge–Cl* + SiH₃Cl. Our H-terminated SiGe(100) is taken to keep all its H, but a dimer's loss of H₂ costs only 1.7 eV on average in r²SCAN+rVV10. So a hot face has some bare dimers, whose reactions are left out, and can outweigh those that are given.", "r²SCAN+rVV10": 1.06, "rev-vdW-DF2": 0.89, "optB88-vdW": 0.78, "HSE06-D3(BJ)": 0.9, "ωB97M-V": 1.14}, {"member": "amorphous Al₂O₃ with 7.2 OH per nm²", "note": "O–H* + SiH₂Cl₂ → O–SiH₂Cl* + HCl. Its saddle is DFT's version of a proposed path's top, and wasn't joined to the reactants and the product, so a higher one may lie on the way. One of the face's protons moved to, or well towards, another atom under the bound molecule. The binding includes that, and no barrier to it was searched for.", "r²SCAN+rVV10": -0.65, "rev-vdW-DF2": -0.47, "optB88-vdW": -0.61, "HSE06-D3(BJ)": -0.78, "ωB97M-V": -0.68}, {"member": "bare Si₀.₅Ge₀.₅(100), with buckled dimers (p(2×2))", "note": "SiH₂Cl₂ → SiH₂Cl* + Cl*. The search for poses also met a reacted state (SiH₂Cl₂ → SiH₂Cl* + Cl*) at about -2.0 eV in r²SCAN+rVV10, below the bound molecule and every product on the surface that is given. No path to it is given, so the molecule may be held more firmly than these values and rates suggest. Scissions were searched for within a row of dimers. One across the trough between two rows is given only if a pose fell that way, and its top might be lower, as one molecule's was by 0.25 eV.", "r²SCAN+rVV10": -0.29, "rev-vdW-DF2": -0.22, "optB88-vdW": -0.27, "HSE06-D3(BJ)": -0.49}]}, {"quantity": "the fastest reaction's barrier from the bound molecule, in eV", "methods_and_checks": ["Plane-wave PAW DFT on slabs in the DFT code. Learned potentials proposed the structures, r²SCAN+rVV10 converged them, and any other method is a single point on those. Energies have no zero-point terms. The fastest of the searched reactions is taken for each member, by transition-state theory at 250 °C and 10 Pa, so its sort can change along the series. No rate can exceed the gas's collisions with a site. A star marks what is bound to the surface, and an amorphous face is one small patch, whose sites may not be typical. A product can fall back until its by-product leaves, or until a further step uses it up, which is assumed to take a second. An H atom that splits off an arriving molecule on a metal is assumed not to return. This method's transition states missed our check against measurements: r²SCAN+rVV10 put 18 of 19, mostly of small molecules on silicon and metals, lower against the gas than experiments do, and was off by 0.38 eV on average (76% of their mean size, or 3.7 decades in a rate at 250 °C), and rev-vdW-DF2 by 0.30 eV (59%). A second check judged r²SCAN+rVV10's mean errors by pass marks that we fixed beforehand. Its measurements are mostly of small molecules, and its desorptions mostly of weakly bound ones, near 200 K. The 55 free-energy barriers to desorption from metals were 22% off, mostly too high, which passes, but is no better than guessing one value for all (rev-vdW-DF2 was 30% off, mostly too low, and misses). Without Au and Ag r²SCAN+rVV10's error is 32%, which would miss. The 31 on bare oxides and graphite were 18% off, which passes (rev-vdW-DF2 was 29% off, and misses). The 20 prefactors of desorption were 1.5 decades off, mostly too high, which only just passes, but is no better than guessing one value for all. The 16 free-energy barriers to a first reaction on metals were 26% off, mostly too low, which misses (rev-vdW-DF2 was 26% off, mostly too low, and misses). The 14 free-energy barriers to a layer's decomposition on metals were 51% off, mostly too high, which misses, and is no better than guessing one value for all (rev-vdW-DF2 was 50% off, and misses). The worst was four times too high, in a perfect layer that left its fragments no free site, and 3 more layers gave no value. The 10 chances that a precursor reacts at a collision were 4.2 decades off, too high in 8, which misses, and is no better than guessing one value for all (rev-vdW-DF2 was 4.0 decades off, too high in 8, and misses). About half of those references are our estimates from the dose that saturates a face, whereas the calculation is for its best site. The 12 chances that H₂ or CH₄ reacts at a collision with a metal were 1.6 decades off, too high in 12, which passes (rev-vdW-DF2 was 1.0 decades off, too high in 10, and passes). The 43 full layers' densities were 27% off, which misses. On metals the outcome was right for 42 of 43 molecules that react on heating, and 18 of 27 that leave whole, which misses. Another 5 of its slowest cases hadn't ended. No rate was checked for a precursor of Mo, Ru or Hf, on a native oxide, or for any precursor on a layer. These are calculated steps on ideal slabs, and no forecast of whether or where a film grows, even where the methods agree. A rule that we built on such steps called 22 of 50 published cases of selective deposition rightly (44%), where always saying “no selectivity” gets 25."], "members": [{"member": "Ge(100)-(2×1), with one H on each dimer atom", "note": "Ge–H* + SiH₂Cl₂ → Ge–Cl* + SiH₃Cl. Our H-terminated Ge(100) is taken to keep all its H, but a dimer's loss of H₂ costs only 1.3 eV on average in r²SCAN+rVV10. So a hot face has some bare dimers, whose reactions are left out, and can outweigh those that are given.", "r²SCAN+rVV10": 1.35, "rev-vdW-DF2": 1.16, "optB88-vdW": 1.16, "HSE06-D3(BJ)": 1.34, "ωB97M-V": 1.56}, {"member": "Si₀.₅Ge₀.₅(100)-(2×1), with one Cl on each dimer atom", "note": "Cl* + SiH₂Cl₂ → H* + SiHCl₃.", "r²SCAN+rVV10": 1.38, "rev-vdW-DF2": 1.27, "optB88-vdW": 1.29, "HSE06-D3(BJ)": 1.33, "ωB97M-V": 1.4}, {"member": "Si₀.₅Ge₀.₅(100)-(2×1), with one H on each dimer atom", "note": "Ge–H* + SiH₂Cl₂ → Ge–Cl* + SiH₃Cl. Our H-terminated SiGe(100) is taken to keep all its H, but a dimer's loss of H₂ costs only 1.7 eV on average in r²SCAN+rVV10. So a hot face has some bare dimers, whose reactions are left out, and can outweigh those that are given.", "r²SCAN+rVV10": 1.36, "rev-vdW-DF2": 1.18, "optB88-vdW": 1.17, "HSE06-D3(BJ)": 1.35, "ωB97M-V": 1.53}, {"member": "amorphous Al₂O₃ with 7.2 OH per nm²", "note": "O–H* + SiH₂Cl₂ → O–SiH₂Cl* + HCl. Its saddle is DFT's version of a proposed path's top, and wasn't joined to the reactants and the product, so a higher one may lie on the way. One of the face's protons moved to, or well towards, another atom under the bound molecule. The binding includes that, and no barrier to it was searched for.", "r²SCAN+rVV10": 0.46, "rev-vdW-DF2": 0.47, "optB88-vdW": 0.47, "HSE06-D3(BJ)": 0.46, "ωB97M-V": 0.47}, {"member": "bare Si₀.₅Ge₀.₅(100), with buckled dimers (p(2×2))", "note": "SiH₂Cl₂ → SiH₂Cl* + Cl*. The search for poses also met a reacted state (SiH₂Cl₂ → SiH₂Cl* + Cl*) at about -2.0 eV in r²SCAN+rVV10, below the bound molecule and every product on the surface that is given. No path to it is given, so the molecule may be held more firmly than these values and rates suggest. Scissions were searched for within a row of dimers. One across the trough between two rows is given only if a pose fell that way, and its top might be lower, as one molecule's was by 0.25 eV.", "r²SCAN+rVV10": 0.16, "rev-vdW-DF2": 0.2, "optB88-vdW": 0.25, "HSE06-D3(BJ)": 0.14}]}, {"quantity": "the fastest reaction's effective free-energy barrier G at 250 °C and 10 Pa, in eV, such that its rate for a site is (kT/h) exp(−G/kT)", "methods_and_checks": ["Plane-wave PAW DFT on slabs in the DFT code. Learned potentials proposed the structures, r²SCAN+rVV10 converged them, and any other method is a single point on those. Energies have no zero-point terms. The fastest of the searched reactions is taken for each member, by transition-state theory at 250 °C and 10 Pa, so its sort can change along the series. No rate can exceed the gas's collisions with a site. A star marks what is bound to the surface, and an amorphous face is one small patch, whose sites may not be typical. A product can fall back until its by-product leaves, or until a further step uses it up, which is assumed to take a second. An H atom that splits off an arriving molecule on a metal is assumed not to return. This method's transition states missed our check against measurements: r²SCAN+rVV10 put 18 of 19, mostly of small molecules on silicon and metals, lower against the gas than experiments do, and was off by 0.38 eV on average (76% of their mean size, or 3.7 decades in a rate at 250 °C), and rev-vdW-DF2 by 0.30 eV (59%). A second check judged r²SCAN+rVV10's mean errors by pass marks that we fixed beforehand. Its measurements are mostly of small molecules, and its desorptions mostly of weakly bound ones, near 200 K. The 55 free-energy barriers to desorption from metals were 22% off, mostly too high, which passes, but is no better than guessing one value for all (rev-vdW-DF2 was 30% off, mostly too low, and misses). Without Au and Ag r²SCAN+rVV10's error is 32%, which would miss. The 31 on bare oxides and graphite were 18% off, which passes (rev-vdW-DF2 was 29% off, and misses). The 20 prefactors of desorption were 1.5 decades off, mostly too high, which only just passes, but is no better than guessing one value for all. The 16 free-energy barriers to a first reaction on metals were 26% off, mostly too low, which misses (rev-vdW-DF2 was 26% off, mostly too low, and misses). The 14 free-energy barriers to a layer's decomposition on metals were 51% off, mostly too high, which misses, and is no better than guessing one value for all (rev-vdW-DF2 was 50% off, and misses). The worst was four times too high, in a perfect layer that left its fragments no free site, and 3 more layers gave no value. The 10 chances that a precursor reacts at a collision were 4.2 decades off, too high in 8, which misses, and is no better than guessing one value for all (rev-vdW-DF2 was 4.0 decades off, too high in 8, and misses). About half of those references are our estimates from the dose that saturates a face, whereas the calculation is for its best site. The 12 chances that H₂ or CH₄ reacts at a collision with a metal were 1.6 decades off, too high in 12, which passes (rev-vdW-DF2 was 1.0 decades off, too high in 10, and passes). The 43 full layers' densities were 27% off, which misses. On metals the outcome was right for 42 of 43 molecules that react on heating, and 18 of 27 that leave whole, which misses. Another 5 of its slowest cases hadn't ended. No rate was checked for a precursor of Mo, Ru or Hf, on a native oxide, or for any precursor on a layer. These are calculated steps on ideal slabs, and no forecast of whether or where a film grows, even where the methods agree. A rule that we built on such steps called 22 of 50 published cases of selective deposition rightly (44%), where always saying “no selectivity” gets 25."], "members": [{"member": "Ge(100)-(2×1), with one H on each dimer atom", "note": "Ge–H* + SiH₂Cl₂ → Ge–Cl* + SiH₃Cl. In r²SCAN+rVV10 that rate is 10^-10.2 s⁻¹. Our H-terminated Ge(100) is taken to keep all its H, but a dimer's loss of H₂ costs only 1.3 eV on average in r²SCAN+rVV10. So a hot face has some bare dimers, whose reactions are left out, and can outweigh those that are given.", "r²SCAN+rVV10": 2.41, "rev-vdW-DF2": 2.26, "optB88-vdW": 2.14, "HSE06-D3(BJ)": 2.26, "ωB97M-V": 2.51}, {"member": "Si₀.₅Ge₀.₅(100)-(2×1), with one Cl on each dimer atom", "note": "Cl* + SiH₂Cl₂ → H* + SiHCl₃. In r²SCAN+rVV10 that rate is 10^-11.4 s⁻¹.", "r²SCAN+rVV10": 2.53, "rev-vdW-DF2": 2.45, "optB88-vdW": 2.36, "HSE06-D3(BJ)": 2.43, "ωB97M-V": 2.53}, {"member": "Si₀.₅Ge₀.₅(100)-(2×1), with one H on each dimer atom", "note": "Ge–H* + SiH₂Cl₂ → Ge–Cl* + SiH₃Cl. In r²SCAN+rVV10 that rate is 10^-10.3 s⁻¹. Our H-terminated SiGe(100) is taken to keep all its H, but a dimer's loss of H₂ costs only 1.7 eV on average in r²SCAN+rVV10. So a hot face has some bare dimers, whose reactions are left out, and can outweigh those that are given.", "r²SCAN+rVV10": 2.42, "rev-vdW-DF2": 2.25, "optB88-vdW": 2.14, "HSE06-D3(BJ)": 2.27, "ωB97M-V": 2.51}, {"member": "amorphous Al₂O₃ with 7.2 OH per nm²", "note": "O–H* + SiH₂Cl₂ → O–SiH₂Cl* + HCl. Its saddle is DFT's version of a proposed path's top, and wasn't joined to the reactants and the product, so a higher one may lie on the way. In r²SCAN+rVV10 that rate is 10^3.9 s⁻¹. One of the face's protons moved to, or well towards, another atom under the bound molecule. The binding includes that, and no barrier to it was searched for.", "r²SCAN+rVV10": 0.95, "rev-vdW-DF2": 1.12, "optB88-vdW": 0.98, "HSE06-D3(BJ)": 0.91, "ωB97M-V": 0.93}, {"member": "bare Si₀.₅Ge₀.₅(100), with buckled dimers (p(2×2))", "note": "SiH₂Cl₂ → SiH₂Cl* + Cl*. In r²SCAN+rVV10 that rate is 10^2.1 s⁻¹. The search for poses also met a reacted state (SiH₂Cl₂ → SiH₂Cl* + Cl*) at about -2.0 eV in r²SCAN+rVV10, below the bound molecule and every product on the surface that is given. No path to it is given, so the molecule may be held more firmly than these values and rates suggest. Scissions were searched for within a row of dimers. One across the trough between two rows is given only if a pose fell that way, and its top might be lower, as one molecule's was by 0.25 eV.", "r²SCAN+rVV10": 1.14, "rev-vdW-DF2": 1.22, "optB88-vdW": 1.16, "HSE06-D3(BJ)": 0.96}]}]}